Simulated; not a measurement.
{"material": "AlN with O on 6.25% of the anion sites and compensating vacancies on 2.08% of the cation sites, as a (0001) film at -2% biaxial strain", "series": ["AlN with 3 O on anion sites and 1 cation vacancy, in a cell of 48 formula units, as a film: the strain changes"], "method": "Plane-wave PAW DFT in our DFT code, with static nuclei, in a neutral periodic cell of 48 formula units, Al47N45O3. Structures were searched with the learned potential PET-MAD, which also proposed the steps, and relaxed on r²SCAN+rVV10's forces at the k-point (¼, ¼, ¼). Values in r²SCAN, PBEsol and LDA are each relaxed again in that functional, on its own lattice, and HSE06's are single points on the r²SCAN+rVV10 structures. Energies, gaps and charges are taken on four k-points that include Γ, after a search for lower electronic states, which also tries spin in the main method, and in the others if the gap is narrow. A gap is between the last filled and the first empty level there, a defect's included. The smooth cutoff is centred at 570 eV, or 510 eV in HSE06. The film is a bulk cell with no surfaces, whose plane is held at this strain from the same composition's stress-free wurtzite phase (positive is tensile). Its height is free. Coordinations are Hoppe's effective ones, with their weighted bond lengths. PET-MAD tried each compensating vacancy or guest anion on each site in turn, separately in each stress-free phase. The layered structure is the wurtzite's own cell, relaxed with each column's mean buckling held at zero, so it needn't be a minimum. Two cells' levels are lined up by the mean electrostatic potential at their N atoms. There is no vibrational, surface or interface energy.", "known_errors": ["The checks against measurements give mean differences, for r²SCAN+rVV10 unless another method is named. Our marks were set beforehand. A value's is in brackets, and changes between compositions or stresses have to be within 50% of their size, with 80% going the right way.", "The lattice constant a, against AlScN and GaScN films: 0.8% off on 13 values (mark 1%); the changes are 31% off; 9 of 9 go the right way. This met our marks.", "The ratio c/a, against AlScN, AlBN, GaScN and ZnMgO films: 0.9% off on 20 values (mark 1.5%); the changes are 33% off; 12 of 12 go the right way. This met our marks.", "The HSE06 gap, against AlScN, AlBN, AlYN and ZnMgO films: 12% off on 13 values (mark 10%); the changes are 39% off; 7 of 8 go the right way. This missed our marks.", "The dopant's share past which rock salt is lower than wurtzite, against where it first appears in films: 33% off on 4 values (mark 25%). This missed our marks. It's 49% against 35 to 40% in AlScN, 37% against 58% in ZnMgO, and 19% against 30% in AlCrN.", "Other dopants weren't checked, nor the effects of vacancies or strain.", "VASP's r²SCAN+rVV10 differs by 1% on 7 energies (of 339 meV per formula unit on average).", "In undoped crystals, on 33 energies (of 350 meV per formula unit on average), the differences from the RPA are 3% for r²SCAN+rVV10, 5% for r²SCAN, 9% for PBEsol, 6% for LDA and 4% for HSE06.", "A doped cell's stress-free phases are searched twice, the second time harder. So a lower form may remain.", "Another quasi-random arrangement of the dopants changed 36 energies between phases by 5% on average, and 27 meV per formula unit at most."], "energy_over_the_wurtzite_phase_meV_per_formula_unit": {"layered hexagonal (held flat)": {"r²SCAN+rVV10": 566.6, "r²SCAN": 568.3, "PBEsol": 523.3, "LDA": 537.8, "HSE06": 562.1, "methods_agree_on_the_sign": "yes"}}, "lowest_of_these": {"r²SCAN+rVV10": "wurtzite", "r²SCAN": "wurtzite", "PBEsol": "wurtzite", "LDA": "wurtzite", "HSE06": "wurtzite"}, "changes": {"from": "AlN with O on 6.25% of the anion sites and compensating vacancies on 2.08% of the cation sites, as a (0001) film at 0% biaxial strain", "the layered hexagonal (held flat) phase's energy over the wurtzite phase's, in meV per formula unit": {"r²SCAN+rVV10": 162.4, "r²SCAN": 158.9, "PBEsol": 157.8, "LDA": 165.4, "HSE06": 160.1, "methods_agree_on_the_sign": "yes"}, "the wurtzite phase's gap, in eV": {"r²SCAN+rVV10": 0.25, "r²SCAN": 0.24, "PBEsol": 0.22, "LDA": 0.23, "HSE06": 0.25, "methods_agree_on_the_sign": "yes"}, "the wurtzite phase's last filled and first empty levels, in eV": {"HSE06": [-0.11, 0.14]}}, "phases": {"wurtzite": {"search": "PET-MAD relaxed 17 starts, of which 17 kept this phase, and r²SCAN+rVV10 refined 1.", "r²SCAN+rVV10": {"a_A": 3.042, "c_A": 5.016, "c_over_a": 1.649, "mean_u": 0.3768, "least_and_most_buckling_of_a_column_A": [0.5, 0.65], "volume_per_cation_site_A3": 20.1, "by_element": {"Al": {"coordination": 4.0, "bond_A": 1.864, "bader_charge_e": 2.51}, "N": {"coordination": 4.0, "bond_A": 1.867, "bader_charge_e": -2.5}, "O": {"coordination": 3.0, "bond_A": 1.807, "bader_charge_e": -1.75}}, "mean_stress_in_the_plane_GPa": -10.1}, "r²SCAN": {"a_A": 3.046, "c_A": 5.022}, "PBEsol": {"a_A": 3.052, "c_A": 5.03}, "LDA": {"a_A": 3.028, "c_A": 4.991}, "gap_eV": {"r²SCAN+rVV10": 4.14, "r²SCAN": 4.13, "PBEsol": 3.41, "LDA": 3.69, "HSE06": 4.89}, "lowest_sites_found": [{"what": "cation vacancy", "bonded_sites": ["N", "O", "O", "O"]}, {"what": "O", "bonded_sites": ["Al", "Al", "Al", "vacancy"], "nearest_vacancy_A": 1.9}, {"what": "O", "bonded_sites": ["Al", "Al", "Al", "vacancy"], "nearest_vacancy_A": 1.9}, {"what": "O", "bonded_sites": ["Al", "Al", "Al", "vacancy"], "nearest_vacancy_A": 1.9}]}, "layered hexagonal (held flat)": {"r²SCAN+rVV10": {"a_A": 3.042, "c_A": 4.498, "c_over_a": 1.479, "mean_u": 0.5, "least_and_most_buckling_of_a_column_A": [0.0, 0.0], "volume_per_cation_site_A3": 18.02, "by_element": {"Al": {"coordination": 3.3, "bond_A": 1.772, "bader_charge_e": 2.53}, "N": {"coordination": 3.3, "bond_A": 1.775, "bader_charge_e": -2.53}, "O": {"coordination": 2.1, "bond_A": 1.724, "bader_charge_e": -1.74}}, "mean_stress_in_the_plane_GPa": -49.1}, "r²SCAN": {"a_A": 3.046, "c_A": 4.522}, "PBEsol": {"a_A": 3.052, "c_A": 4.502}, "LDA": {"a_A": 3.028, "c_A": 4.442}, "gap_eV": {"r²SCAN+rVV10": 4.38, "r²SCAN": 4.37, "PBEsol": 3.64, "LDA": 3.95, "HSE06": 5.08}, "last_filled_and_first_empty_levels'_shifts_from_the_wurtzite_phase_eV": {"HSE06": [0.56, 0.75]}}}, "r²SCAN+rVV10_structure_of_the_wurtzite_phase": {"cell_A": [[9.125, 0.0, 0.0], [0.0, 10.537, 0.0], [0.0, 0.0, 10.032]], "fractional_positions": {"Al": "0.0000 0.0002 0.9996; 0.1668 0.2497 0.0000; 0.0000 0.1664 0.2499; 0.1665 0.4167 0.2498; 0.0000 0.0001 0.5013; 0.1664 0.2502 0.5006; 0.0000 0.1668 0.7505; 0.1663 0.4171 0.7507; 0.0000 0.5008 0.0000; 0.1682 0.7509 0.9991; 0.0000 0.6671 0.2493; 0.1664 0.9168 0.2504; 0.0000 0.5002 0.4999; 0.1667 0.7501 0.4994; 0.0000 0.6687 0.7498; 0.1681 0.9176 0.7509; 0.3372 0.9980 0.0007; 0.5000 0.2479 0.9995; 0.3329 0.1669 0.2506; 0.5000 0.4165 0.2496; 0.3327 0.0003 0.4986; 0.5000 0.2499 0.4995; 0.3330 0.1653 0.7507; 0.5000 0.4145 0.7501; 0.3339 0.5000 0.9997; 0.5000 0.7539 0.0005; 0.3333 0.6662 0.2504; 0.5000 0.9166 0.2470; 0.3332 0.4996 0.5005; 0.5000 0.7493 0.4986; 0.3347 0.6667 0.7505; 0.6628 0.9980 0.0007; 0.8332 0.2498 0.0000; 0.6671 0.1669 0.2506; 0.8335 0.4167 0.2498; 0.6673 0.0003 0.4986; 0.8336 0.2502 0.5006; 0.6670 0.1653 0.7507; 0.8337 0.4171 0.7507; 0.6661 0.5000 0.9997; 0.8318 0.7509 0.9991; 0.6667 0.6662 0.2504; 0.8336 0.9168 0.2504; 0.6668 0.4996 0.5005; 0.8333 0.7501 0.4994; 0.6653 0.6667 0.7505; 0.8319 0.9176 0.7509", "N": "0.0000 0.9997 0.1881; 0.1665 0.2502 0.1884; 0.0000 0.1665 0.4387; 0.1665 0.4167 0.4384; 0.0000 0.9994 0.6896; 0.1668 0.2504 0.6890; 0.0000 0.1670 0.9385; 0.1665 0.4169 0.9387; 0.0000 0.5005 0.1883; 0.1670 0.7501 0.1879; 0.0000 0.6670 0.4384; 0.1664 0.9165 0.4392; 0.0000 0.5018 0.6884; 0.1701 0.7519 0.6879; 0.0000 0.6680 0.9378; 0.1675 0.9178 0.9373; 0.3314 0.0010 0.1918; 0.5000 0.2497 0.1881; 0.3333 0.1670 0.4392; 0.5000 0.4166 0.4385; 0.5000 0.2457 0.6878; 0.3325 0.1654 0.9371; 0.5000 0.4151 0.9381; 0.3332 0.4997 0.1882; 0.5000 0.7479 0.1917; 0.3329 0.6664 0.4392; 0.5000 0.9166 0.4425; 0.3336 0.4993 0.6889; 0.3348 0.6665 0.9369; 0.5000 0.9166 0.9523; 0.6686 0.0010 0.1918; 0.8335 0.2502 0.1884; 0.6667 0.1670 0.4392; 0.8335 0.4167 0.4384; 0.8332 0.2504 0.6890; 0.6675 0.1654 0.9371; 0.8335 0.4169 0.9387; 0.6668 0.4997 0.1881; 0.8330 0.7501 0.1879; 0.6671 0.6664 0.4392; 0.8336 0.9165 0.4392; 0.6664 0.4993 0.6889; 0.8299 0.7519 0.6879; 0.6652 0.6665 0.9369; 0.8325 0.9178 0.9373", "O": "0.3143 0.0095 0.6788; 0.5000 0.7307 0.6788; 0.6856 0.0095 0.6788"}}, "run_times": ["one phase's search with PET-MAD, and its r²SCAN+rVV10 relaxations in our DFT code, 2 runs (95 atoms): 491 to 1,293 s each on 8 vCPUs (AMD EPYC).", "one phase's r²SCAN+rVV10 relaxations in our DFT code as a clamped film, with starts and steps from PET-MAD (95 atoms): 88 s on 8 vCPUs (Intel Xeon).", "one route's r²SCAN+rVV10 relaxations and elastic bands in our DFT code, with starts and steps from PET-MAD (95 atoms): 555 s on 8 vCPUs (AMD EPYC 9755).", "r²SCAN+rVV10 single points in our DFT code, with a search for lower electronic states and Bader charges (95 atoms): 306 s on 8 vCPUs (AMD EPYC 9755).", "the phases, bands and saddle relaxed again in r²SCAN, in our DFT code, with steps from PET-MAD (95 atoms): 365 s on 8 vCPUs (AMD EPYC 9755).", "r²SCAN single points in our DFT code, with a search for lower electronic states (95 atoms): 63 s on 8 vCPUs (AMD EPYC 9755).", "the phases, bands and saddle relaxed again in PBEsol, in our DFT code, with steps from PET-MAD (95 atoms): 250 s on 8 vCPUs (AMD EPYC 9755).", "PBEsol single points in our DFT code, with a search for lower electronic states (95 atoms): 33 s on 8 vCPUs (AMD EPYC 9755).", "the phases, bands and saddle relaxed again in LDA, in our DFT code, with steps from PET-MAD (95 atoms): 280 s on 8 vCPUs (AMD EPYC 9755).", "LDA single points in our DFT code, with a search for lower electronic states (95 atoms): 37 s on 8 vCPUs (AMD EPYC 9755).", "HSE06 single points in our DFT code, with a search for lower electronic states (95 atoms): 21 s on one H100."]}